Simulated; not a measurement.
{"formula": "TiF4", "space_group": "I4/mmm", "property": "relaxed structure and formation energy", "method": {"name": "r²SCAN+rVV10", "program": "dft", "known_error": "On layered crystals in our tests, it missed measured formation enthalpies by 0.08 eV per atom and volumes by 1.9% on average; but in 131 F-rich crystals, r²SCAN+rVV10, mostly without a U, made every volume smaller than the measured one, by 6% on average. Its competing phases and elements may have used any of our builds. Put on one zero, their energies agreed within 0.13 meV per atom in nine of ten, but about one magnetic run in fifty ended in another state."}, "notes": ["A learned potential took the relaxation's first steps, and DFT finished it. No distortion of lower symmetry was looked for, except any that an order of spins or orbitals brings, so the crystal may be unstable against one.", "The hull is built from a list of measured and predicted phases of these elements, in the same method. Most of those were relaxed by a learned potential and then loosely by DFT, which in a few left the potential's cell as it was.", "In our tests the cohesive energies of 22 transition metals missed by 0.4 eV per atom on average, and a compound carries its elements' errors in proportion.", "A label such as F1 counts that element's sites, in the structure's order.", "The gap of a halide in r²SCAN+rVV10 is typically 25 to 35% too narrow, by our tests."], "caution": "Some of these results are doubtful; see the notes after them.", "values": {"formation_energy_eV_per_atom": -3.608, "energy_above_hull_meV_per_atom": 48, "cohesive_energy_eV_per_atom": 5.3, "band_gap_eV": 3.43, "gap_is_direct": false, "least_direct_gap_eV": 3.48, "density_g_per_cm3": 3.5, "volume_Å3_per_atom": 11.75, "magnetic_order": "none", "dimensions_of_bonding": 2, "is_polar": false, "nearest_neighbours_Å": {"Ti–F": 1.78}, "neighbours": {"Ti": "6 F (2 at 1.78 and 4 at 1.94 Å) [TiF₆ octahedron]", "F1": "2 Ti at 1.94 Å (180° apart)", "F2": "1 Ti at 1.78 Å"}, "shortest_distances_of_other_pairs_Å": {"Ti–Ti": 3.87}, "lowest_mixture_of_other_formulas": [{"formula": "TiF3", "space_group": "C2/c", "share_of_atoms": 0.533, "formation_energy_eV_per_atom": -3.669, "structure_is_from": "the Materials Project"}, {"formula": "TiF6", "space_group": "C2/c", "share_of_atoms": 0.467, "formation_energy_eV_per_atom": -2.508, "structure_is_from": "the Materials Project"}], "energy_above_that_mixture_meV_per_atom": -481}, "measured": ["Measured on TiF4 (Pnma): cohesive energy 5.06 eV per atom (heats of formation).", "Measured on TiF4 (Pnma): density 2.798 g/cm³ (293.7 K).", "Measured on TiF4 (Pnma): formation enthalpy -1649 kJ/mol, or -3.418 eV/atom (298 K, fluorine bomb calorimetry).", "Measured on F4Ti (Pnma): formation enthalpy -1647 kJ/mol, or -3.414 eV per atom (at 298 K).", "Measured on TiF4 (Pnma): formation enthalpy -1649.3 kJ/mol (298.15 K)."], "structure": {"cell": {"a": 3.871, "c": 7.843}, "sites": [["Ti", "2a", 0, 0, 0], ["F", "4c", 0, 0.5, 0], ["F", "4e", 0, 0, 0.2269]], "relaxed_in": "r²SCAN+rVV10", "before_relaxation": {"source": "a calculated one from the Alexandria database", "space_group": "I4/mmm", "cell": {"a": 3.927, "c": 8.875}, "sites": [["Ti", "2a", 0, 0, 0], ["F", "4c", 0, 0.5, 0], ["F", "4e", 0, 0, 0.2023]]}}, "notes_on_the_results": {"notes": ["Through its 6 F, Ti shares corners with 4 Ti (Ti–F–Ti 180°).", "The strongest bonds, judged by their lengths, form layers, and the shortest contact between those is F–F at 2.76 Å.", "The formation energy is relative to ω-Ti (lower in r²SCAN+rVV10 than its usual form) and F₂ molecules.", "The crystal lies 48 meV per atom above another structure of this formula, one from our own calculations in space group P-42_1m. That structure has a formation energy of −3.656 eV per atom and 12.2 Å³ per atom, and is listed with 10 atoms in its primitive cell. On its own mesh of k-points, that structure's gap is 5.2 eV in r²SCAN+rVV10.", "Another structure of this formula, one from the Materials Project in space group Pnma, lies 39 meV per atom below the crystal.", "No moments survive from a start with parallel spins.", "The band gap is indirect, from the zone-boundary point k = (0.5, 0.5, 0) to Γ. The least direct gap lies at Γ. Here k is in the reciprocal axes of the conventional cell."]}, "run_times": {"relaxation_and_ground_state": ["The learned potential PET-MAD, first guess at the structure, which DFT may not use (5 atoms): 10 s on 4 vCPUs (Intel Xeon).", "r²SCAN+rVV10 single point (5 atoms, 147 k-points, spin-polarised): 5 s on 4 vCPUs (Intel Xeon).", "r²SCAN+rVV10 relaxation, 2 runs (5 atoms): 8 s (147 k-points, 10 steps) and 9 s (600 k-points, 2 steps) on 4 vCPUs (Intel Xeon).", "r²SCAN+rVV10 single point with band energies, 2 runs (5 atoms, 147 k-points): 6 s (bands at 7 k-points) and 8 s (bands at 99 k-points) on 4 vCPUs (Intel Xeon).", "Together these used 3.1 vCPU-minutes."]}}